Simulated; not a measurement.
{"step": "CH3C(O)O* → CH2C(O)O* + H*", "covered_by": "O*, 10 in the cell, or 9.7 a nm²", "face": "Ir(111)", "about": "Part of a network of reactions for the thermal atomic layer deposition of Ir on itself. The slab was cut from the crystal at rev-vdW-DF2's lattice (a = 3.859 Å), and is 11.1 Å thick, with its lowest 67% of atoms held. In rev-vdW-DF2's tests of this slab with Cl, CO and an adatom, a finer k-mesh than the energies' moved an energy of adsorption by up to 0.02 eV (1.0%), a wider cell (where the site was the same) by 0.05 eV (2.3%), and more held layers by 0.06 eV (2.9%), where the percentages are of those energies' mean size.", "method": "Plane-wave PAW DFT in our DFT code. rev-vdW-DF2 made the structures and vibrations, from starts that learned potentials proposed, and r²SCAN+rVV10, optB88-vdW and RPBE are single points on those structures. optB88-vdW is close kin to rev-vdW-DF2, so their agreement shows little. RPBE has no dispersion, so it binds large fragments too weakly, to the slab and to each other. A star marks what is adsorbed. Energies are electronic, with no zero-point energy unless they say so. PET-MAD ran with D3 dispersion. The slab is Ir96, with its lowest 64 atoms held, in a cell of 1.03 nm² by 30 Å, with a dipole correction. Its k-mesh is 2×2 shifted for structures and 3×3 shifted for energies, which are extrapolated from a Gaussian smearing of 0.2 eV. Each energy had a search for lower electronic states. rev-vdW-DF2's also tested for a magnet, and the other methods have spin only where it found one. In a bond or a structure the slab's atoms are marked (s) and the layer's (l), and z is from the slab's highest atom under the layer alone. Atoms count as bonded within 1.22 times the sum of their covalent radii plus 0.1 Å, and hollows of different stacking aren't told apart. Wavenumbers are with the slab held still, so by the reduced mass the stretch of a bond to one of its atoms is too low, by up to about half where that atom is much the lighter. The layer is held still too, so the stretch of a heavy atom's bond to one of its light atoms can be several times too low. The layer's copies are spectators, and whatever the equation names is added to them. Every structure has that same count, which stay whole on the slab but are arranged anew, and its energy is taken against the layer alone, as its own search arranged it, which needn't be the lowest way. What is added can squeeze the spectators into the rest of a small cell, which can cost more than on a wide face at this coverage. Only a metal atom that is added, bare or in a complex, may bond to spectators, and not if one of its ligands is their like. Any other bond to one counts as another species, and so as another step. Whether such a layer would form, or last at a process's temperature, isn't tested here. Each reactant and product is at its lowest found, in a cell of its own with the whole layer.", "the_layer_alone_in_rev-vdW-DF2": {"copies_by_their_bonds": {"O to 3 Ir": 10}}, "search": "The learned potential PET-MAD began 18 scans and 40 guesses with the bonds half made, tried tops in 112 further arrangements of the spectators, and refined the lowest. DFT tried 2 of its lowest paths, and a lower one may exist. Moves between sites, of the spectators too, are taken to be faster than the step.", "known_errors": ["Against 15 barriers of small molecules on Ru, Rh, Ir and NiAl, derived from measurements (three are those of functionals that match molecular beams, one of them RPBE), the mean absolute error was 0.41 eV (46% of the mean size) in rev-vdW-DF2, 0.50 (55%) in r²SCAN+rVV10, 0.35 (39%) in optB88-vdW and 0.16 (18%) in RPBE. On average rev-vdW-DF2 put the 7 from the gas 0.56 eV (77%) too low, the 5 splittings on the surface 0.29 eV (31%) too low and the 3 recombinations 0.28 eV (22%) too high. In rev-vdW-DF2, 29 differences between them of over 0.2 eV (0.87 on average) were 58% off, and 86% had the right sign. So rev-vdW-DF2 missed our pass mark (0.2 eV and 25%, with differences under 50% off and 85% right in sign). RPBE met it. Trends between faces are barely tested. No measured case had a halogen, a precursor or a large ligand, or was on Mo or a silicide.", "That check is of clean faces. Among spectators only two values were checked, water's binding among O on Ru and CO's barrier to burning among O on Rh (with 0.44 of a layer, against the measured 0.5), and the mean absolute error was 0.18 eV (20% of the mean size) in rev-vdW-DF2, 0.33 (37%) in r²SCAN+rVV10, 0.18 (21%) in optB88-vdW and 0.27 (30%) in RPBE. These are too few for a pass.", "A lower arrangement may exist. A fragment that is no step's reactant has seldom had such a start.", "Of 161 random states and tops on covered faces, a search twice as long from another seed found one lower by over 0.1 eV for 29 (18%), by 1.12 eV at most, and only a higher one for 25. It found one for 1 of the 2 that had none.", "In 14 random cases with no spin in the narrower cells, VASP's r²SCAN+rVV10 gave the saddles' heights over their two ends within 0.008 eV of this program's on average (1.0% of their mean size), and 0.04 eV at worst."], "outcome": "The top is a saddle that was converged on DFT's forces, with a negative curvature along its mode. DFT relaxations from its two sides gave the structures before and after it. Those could stop at 0.05 eV/Å, so either may be a shelf and no true minimum.", "top_above_the_reactants_eV": {"covered": {"rev-vdW-DF2": 1.96, "r²SCAN+rVV10": 2.04, "optB88-vdW": 2.0, "RPBE": 2.23, "range": "0.27 eV, 13% of their mean size (0.08 eV without RPBE)"}, "clean": {"rev-vdW-DF2": 1.3, "r²SCAN+rVV10": 1.21, "optB88-vdW": 1.42, "RPBE": 1.68}}, "top_above_the_products_eV": {"covered": {"rev-vdW-DF2": 0.69, "r²SCAN+rVV10": 0.93, "optB88-vdW": 0.61, "RPBE": 0.44, "range": "0.49 eV, 73% of their mean size (0.32 eV without RPBE)"}, "clean": {"rev-vdW-DF2": 0.9, "r²SCAN+rVV10": 0.96, "optB88-vdW": 0.93, "RPBE": 0.87}}, "reaction_energy_eV": {"covered": {"rev-vdW-DF2": 1.27, "r²SCAN+rVV10": 1.1, "optB88-vdW": 1.39, "RPBE": 1.78, "range": "0.68 eV, 49% of their mean size (0.29 eV without RPBE)", "signs": "agree"}, "clean": {"rev-vdW-DF2": 0.4, "r²SCAN+rVV10": 0.25, "optB88-vdW": 0.49, "RPBE": 0.81}}, "rise_of_the_top_from_the_clean_face_eV": {"rev-vdW-DF2": 1.41, "r²SCAN+rVV10": 1.54, "optB88-vdW": 1.34, "RPBE": 1.45, "range": "0.20 eV, 14% of their mean size (0.20 eV without RPBE)", "signs": "agree"}, "rates": {"about": "By transition-state theory, at kT/h over the highest in free energy of the top and the two sides, with no tunnelling, diffusion or count of equivalent paths. Where two fragments meet, a constant is per site, and is to be multiplied by both coverages. The adsorbate's atoms vibrate harmonically on a rigid slab, with imaginary modes and those under 50 cm⁻¹ raised to that, which understates the entropy of what is loosely bound. They leave out the layer's own vibrations and the entropy of its arrangements.", "°C": [200, 300, 400], "forward": {"rev-vdW-DF2_zero_point_change_to_the_top_eV": -0.15, "rev-vdW-DF2_prefactor_over_the_top_at_300_°C_per_s": "3.0e+11", "log10_rate_constant_per_s": {"rev-vdW-DF2": [-7.8, -4.4, -2.0], "r²SCAN+rVV10": [-8.6, -5.1, -2.6], "optB88-vdW": [-8.2, -4.8, -2.3], "RPBE": [-10.7, -6.8, -4.1], "range": [2.9, 2.4, 2.1], "range_without_RPBE": [0.8, 0.7, 0.6]}}, "backward": {"rev-vdW-DF2_zero_point_change_to_the_top_eV": -0.05, "rev-vdW-DF2_prefactor_over_the_top_at_300_°C_per_s": "8.1e+12", "log10_rate_constant_per_s": {"rev-vdW-DF2": [6.0, 7.2, 8.1], "r²SCAN+rVV10": [3.4, 5.1, 6.3], "optB88-vdW": [6.9, 8.0, 8.7], "RPBE": [8.6, 9.4, 10.0], "range": [5.2, 4.3, 3.7], "range_without_RPBE": [3.5, 2.9, 2.4]}}}, "in_rev-vdW-DF2": {"apart": {"CH3C(O)O*": "O to 1 Ir (×2)", "CH2C(O)O*": "C to 1 Ir; O to 1 Ir (×2)", "H*": "H to 1 Ir"}, "along_the_path": {"before": {"eV_against_the_top_on_the_structures_mesh": -1.69, "parting_C1–H3_Å": 1.1, "bonded": "O to 1 Ir (×2)"}, "top": {"eV_against_the_top_on_the_structures_mesh": 0.0, "parting_C1–H3_Å": 2.17, "bonded": "H to 1 Ir; O to 1 Ir (×2)"}, "after": {"eV_against_the_top_on_the_structures_mesh": -0.05, "parting_C1–H3_Å": 3.29, "bonded": "H to 1 Ir; O to 1 Ir (×2)"}}, "at_the_top": {"bonds_to_the_slab_Å": {"H3–Ir(s)": [1.64], "O6–Ir(s)": [2.03], "O7–Ir(s)": [2.03]}, "own_bonds_Å": {"C1–H2": 1.09, "C1–H4": 1.09, "C1–C5": 1.39, "C5–O6": 1.32, "C5–O7": 1.32}, "bader_charge_e": -0.6, "bader_charges_e": {"C1": -0.01, "H2": 0.09, "H3": -0.02, "H4": 0.09, "C5": 1.27, "O6": -1.0, "O7": -1.0}, "work_function_eV": {"the_layer_alone": 6.36, "with_it": 5.98}, "wavenumbers_cm-1": "83i 139 161 170 313 368 527 556 576 611 685 699 796 958 971 1243 1290 1435 1720 3082 3195", "to_the_nearest_spectators_Å": ["H3–O(l) 3.00", "H3–O(l) 3.00", "O6–O(l) 3.14"], "structure_Å": "C1 0.00 0.00 3.44; H2 0.18 -0.99 3.86; H3 -0.87 -0.51 1.52; H4 -0.77 0.65 3.86; C5 0.83 0.47 2.44; O6 0.61 1.68 1.94; O7 1.76 -0.32 1.94; Ir(s) -0.83 -0.48 -0.12; Ir(s) 0.54 1.84 -0.09; Ir(s) 1.88 -0.46 -0.09; O(l) -3.44 1.02 1.27; O(l) -0.82 -3.50 1.27; O(l) 3.15 3.38 1.25"}}, "run_times": ["a search for a fragment's layers with the learned potential PET-MAD (114 atoms): 1,346 s on 16 vCPUs (AMD EPYC).", "anneals by molecular dynamics, and relaxations with a learned potential, and not DFT (106 atoms): 139 s on one shared H100.", "relaxations with a learned potential, and not DFT (106 atoms): 1 s on one shared H100.", "rev-vdW-DF2 relaxation of a slab in our DFT code, 5 runs (106 atoms): 68 to 126 s each on 16 vCPUs (AMD EPYC, Intel Xeon).", "rev-vdW-DF2 single point on a slab in our DFT code, with a search for lower electronic states, 4 runs (106 to 113 atoms): 38 to 1,156 s each on 16 vCPUs (AMD EPYC, Intel Xeon).", "a search for a fragment's poses with the learned potential PET-MAD (103 atoms): 243 s on 16 vCPUs (AMD EPYC).", "a search for a step's saddles with the learned potential PET-MAD, 2 runs (103 to 113 atoms): 912 to 1,553 s each on 16 vCPUs (AMD EPYC).", "a search for a fragment's poses among spectators with the learned potential PET-MAD (113 atoms): 347 s on 16 vCPUs (AMD EPYC).", "rev-vdW-DF2 search for a saddle and its ends in our DFT code, with the learned potential PET-MAD choosing the steps (113 atoms): 4,258 s on 16 vCPUs (Intel Xeon).", "r²SCAN+rVV10 single point on a slab in our DFT code, with a search for lower electronic states, 2 runs (106 to 113 atoms): 378 to 569 s each on 16 vCPUs (AMD EPYC, Intel Xeon).", "optB88-vdW single point on a slab in our DFT code, with a search for lower electronic states, 2 runs (106 to 113 atoms): 90 to 203 s each on 16 vCPUs (AMD EPYC, Intel Xeon).", "RPBE single point on a slab in our DFT code, with a search for lower electronic states, 2 runs (106 to 113 atoms): 87 to 174 s each on 16 vCPUs (AMD EPYC, Intel Xeon).", "rev-vdW-DF2 force constants of an adsorbate by finite differences in our DFT code, 2 runs (113 atoms): 519 to 2,627 s each on 16 vCPUs (AMD EPYC, Intel Xeon)."]}